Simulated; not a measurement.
{"formula": "KTi2Br8", "space_group": "P-1", "property": "magnetic ordering temperature, exchange couplings and magnons", "method": {"name": "r²SCAN+U+rVV10 (U = 1.4 eV on Ti) fit to collinear orders' energies, with a classical Monte Carlo", "program": "The DFT code and UppASD 6.0.2", "known_error": "On oxides and fluorides with a U it was mostly too low, and came within a quarter of the measured ordering temperature for 7 of 9 in our first test but only 1 of 11 in a second, where it gave 0.1 to 2 times the measured one, and it was far too high for a ferromagnetic iodide."}, "notes": ["These values belong to the calculated collinear order, which may well not be the real one, and another order would have others.", "The couplings are from the energies of collinear orders, with the relaxed crystal held. 14 runs were made, in cells of up to 88 atoms. The k-meshes have 8 to 18 points.", "The model leaves out anisotropy, which can hold a collinear order against a small gain.", "The Curie–Weiss temperature is much rougher than an ordering temperature, and can have the wrong sign where couplings compete.", "A coupling's neighbours are the number of such pairs that an atom of its first site has, on average.", "With the same couplings, quantum spins S would have mean-field and Curie–Weiss temperatures (S + 1)/S times as large as these classical ones.", "With a U the couplings and magnons may still be too strong. Classical spins order too low, which can hide that in the temperature.", "An element's sites are numbered as they come in the structure.", "The remaining notes are on the crystal's structure and ground state.", "In our tests on five chlorides and bromides, the gap in r²SCAN with a U was up to 1.5 eV too narrow.", "r²SCAN+U+rVV10 can choose the wrong magnetic order, or give one to a crystal that really has none.", "A U can give moments to a compound with one d electron that really has none, as it does the metal SrVO₃, and VO₂, whose ions really pair.", "With a U, an order of the d orbitals can distort a crystal far more than it really does."], "caution": "Some of these results are doubtful; see the notes after them.", "structure": {"cell": {"a": 6.865, "b": 7.902, "c": 14.637, "alpha": 97.79, "beta": 91.83, "gamma": 103.54}, "sites": [["K", "2i", 0.0503, 0.3395, 0.3503], ["Ti", "2i", 0.1173, 0.7978, 0.0888], ["Ti", "2i", 0.2567, 0.2467, 0.6134], ["Br", "2i", 0.0893, 0.7547, 0.4374], ["Br", "2i", 0.2164, 0.5941, 0.17], ["Br", "2i", 0.2256, 0.0802, 0.1734], ["Br", "2i", 0.2286, 0.2805, 0.9392], ["Br", "2i", 0.266, 0.7937, 0.9482], ["Br", "2i", 0.3028, 0.0227, 0.705], ["Br", "2i", 0.3533, 0.5248, 0.7199], ["Br", "2i", 0.412, 0.2373, 0.4679]], "relaxed_in": "r²SCAN+U+rVV10 (U = 1.4 eV on Ti)", "starting_structure": "a calculated one from the Alexandria database"}, "values": {"neel_temperature_K": null, "mean_field_temperature_K": null, "curie_weiss_temperature_K": 0.048, "model_keeps_the_order": false, "magnon_bandwidth_meV": null, "mean_spins_with_what_they_induce_μB": {"Ti2": 1.0}, "chief_couplings": [{"pair": "Ti2–Ti2", "distance_Å": 5.29, "neighbours": 1, "spins": "parallel", "J_meV": -0.05}, {"pair": "Ti2–Ti2", "distance_Å": 6.02, "neighbours": 1, "spins": "parallel", "J_meV": 0.04}, {"pair": "Ti2–Ti2", "distance_Å": 6.38, "neighbours": 1, "spins": "opposed", "J_meV": 0.02}, {"pair": "Ti2–Ti2", "distance_Å": 6.86, "neighbours": 2, "spins": "opposed", "J_meV": 0.0}, {"pair": "Ti2–Ti2", "distance_Å": 7.0, "neighbours": 1, "spins": "opposed", "J_meV": 0.03}, {"pair": "Ti2–Ti2", "distance_Å": 7.9, "neighbours": 2, "spins": "opposed", "J_meV": -0.01}]}, "ground_state": {"method": "r²SCAN+U+rVV10", "program": "dft", "energy_above_hull_meV_per_atom": 96, "magnetic_order": "antiferromagnetic", "kind_of_order_is_decided_in_this_method": false}, "notes_on_the_results": {"notes": ["They are fitted to E = −Σ J e·e over pairs of unit vectors, so a positive J favours parallel spins. There are 8 couplings, out to 11.6 Å, which take in those of longer bonds. Of the couplings, 2 are too small to tell from none, and taken as none. The fit misses the energies by 0.00 meV per spin, where those energies span 0.13 meV per spin. One of the orders lies 0.09 meV per spin below the calculated order.", "All of one atom's couplings add up to: Ti2 −0.03 meV. In such a sum each counts as positive where it favours this order. In the model, parallel spins lie 0.02 meV per spin below this order, with the structure held.", "Cooled in UppASD, the model ends in a spiral or canted state, 0.09 meV per spin below this order. In that state the Ti2–Ti2 pairs at 5.29 Å that are parallel in this order have a mean cosine of −1.00, and the Ti2–Ti2 pairs at 7.00 Å that are opposed in this order have a mean cosine of +1.00.", "In a classical Monte Carlo (UppASD) the cooled state orders at 0.19 K, against 0.55 K in mean field. Since that state isn't the collinear order that was calculated, neither of its temperatures is given as a value. In one direction its order has next to no stiffness, since its layers or chains are hardly coupled or since couplings cancel, and a lone layer or chain of such spins never quite orders. So the Monte Carlo's figure is only an estimate: the temperature at which the order spreads across the finite sample that was simulated, or across one of its layers. Whether and where the real crystal orders would depend on its anisotropy and on quantum fluctuations, which are left out.", "The remaining notes are on the crystal's structure and ground state.", "The crystal's relaxation began in space group P-3m1 with 11 atoms in the primitive cell, and didn't keep that symmetry.", "Against the structure on which the magnetic orders were first compared, the lowest one's relaxation strains the crystal by up to 4.1% and shifts atoms by up to 1.52 Å.", "Relaxed from the crystal's structure, a start with parallel spins ends as low or lower, so the magnetic order is in doubt."]}, "run_times": {"this_property": ["r²SCAN+U+rVV10 single point, 14 runs (spin-polarised): from 57 s (44 atoms, 18 k-points) to 4.7 min (88 atoms, 8 k-points) on 16 vCPUs (Intel Xeon), summing to 33 min.", "UppASD, classical Heisenberg Monte Carlo temperature scan with the model's ground state (4 spins and 16 couplings per cell, supercells of some thousands of spins): 1.8 min on 16 vCPUs (AMD EPYC).", "Together these used 9.3 vCPU-hours."]}}